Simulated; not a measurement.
{"molecule": "Y(vinyl)3", "what": "The cross section and rate for the ionisation of trivinylyttrium by electrons, with its polarisability, in the gas", "formula": "C6H9Y", "ligands": {"vinyl": "vinyl"}, "about": "Each species is calculated as one molecule in vacuum, in its lowest form found. Molecules are chosen to fill series, and some have never been made.", "note": "Y(vinyl)3 has 3 further Y–C contacts at a bonding distance (2.63, 2.64 Å) and 3 further Y–H contacts at a bonding distance (2.33, 2.35 Å).", "series": ["The ions of M(vinyl)3, in the gas", "The ions of YX3, in the gas", "The ions of YH₃₋ₙ(vinyl)ₙ, in the gas", "The ions of Y(vinyl)₃₋ₙClₙ, in the gas"], "method": {"structure": "The lowest form found of the neutral, a singlet, from starts that the learned potential OrbMol-v2 proposed. It was relaxed in ωB97X-D3(BJ), in PySCF.", "cross_section": "The binary-encounter-Bethe (BEB) model of Kim and Rudd (Phys. Rev. A 50, 3954), a formula with no fitted constant, on the binding and kinetic energies of Hartree–Fock orbitals from PySCF 2.15.1. Those are in def2-TZVP. The level with the largest share (65%) of the orbital that ωB97X-D3(BJ)'s ion lacks is moved to ωB97M-V's vertical ionisation energy, as is any that lies above that, and the others keep Hartree–Fock's energies, which are often too deep. The rates depend strongly on those levels, so they're rougher than the peak. It's the total over all the ions that a collision gives, but leaves out excitation followed by autoionisation. Orbitals of like energies are listed together. Atoms beyond Ne have that basis uncontracted, and SBKJC core potentials, after Huo and Kim (Chem. Phys. Lett. 319, 576). Ionisation from those cores is left out.", "on_G₀W₀'s_levels": "The same sum, on ωB97X-D3(BJ)'s orbitals in that basis, with their binding energies from PySCF's G₀W₀ (density-fitted, by analytic continuation), and with no level moved. Each estimates a band of the photoelectron spectrum, without spin–orbit coupling, though beyond about 20 eV a real band often breaks up into satellites. Levels that DFT puts deeper than 40 eV only keep DFT's energies, and are marked so. A level's make-up is Löwdin's, in the free atoms' orbitals.", "dipole_and_polarisability": "ωB97M-V without its VV10 term, in PySCF, with all electrons in x2c-TZVPPall and diffuse functions. The polarisability is the electronic part alone, from the dipole in small static fields."}, "checks_against_measurements": ["On 1 measured peak cross section of a transition metal's compound, BEB on Hartree–Fock's levels is off by 0.30 Å² (2.0%), but that is too few to judge. BEB on G₀W₀'s levels is off by 9.7%.", "The rates, and the cross sections away from the peak, aren't checked.", "On 23 measured first photoelectron bands of transition metals' compounds (mostly closed shells), G₀W₀ is off by a mean of 0.25 eV (2.6%) and at most 0.7 eV, which passes the limit of 5% that was set beforehand. Their deeper levels aren't checked.", "On 16 measured polarisabilities (of hydrides, halides, three metallocenes and OsO4), ωB97M-V is off by a mean of 0.31 Å³ (3.6%), which passes the limit of 6% that was set beforehand, as do its trends. It had no case like this one, so this counts as unchecked."], "vertical_ionisation_energy_eV": {"ωB97M-V": 8.87, "PBE0-D3(BJ)": 8.4, "r²SCAN-D4": 8.09, "B2GP-PLYP-D3(BJ)": 8.62, "CCSD(T)": 8.8}, "Hartree–Fock_orbitals_[binding_eV,kinetic_eV,electrons]": [[9.8, 29.8, 2, "moved to the ionisation energy"], [10.0, 29.5, 4], [10.3, 30.0, 2], [10.4, 25.4, 2], [10.7, 25.4, 2], [14.7, 31.4, 4], [15.0, 31.1, 2], [16.8, 27.9, 4], [17.1, 26.1, 2], [20.7, 32.7, 6], [27.6, 40.9, 6], [35.2, 35.4, 6], [60.3, 24.3, 2], [305.3, 436.0, 12]], "BEB_cross_section_Å²": {"10 eV": 0.222, "12 eV": 1.76, "15 eV": 4.21, "20 eV": 8.28, "30 eV": 13.9, "50 eV": 18.4, "70 eV": 19.2, "100 eV": 18.5, "200 eV": 14.4, "500 eV": 8.36, "1000 eV": 5.05}, "its_peak": {"eV": 70, "Å²": 19.2}, "BEB_rate_coefficient_for_Maxwellian_electrons_m³_per_s": {"kT = 2 eV": {"value": 8e-16, "with_the_methods'_highest_and_lowest_ionisation_energies": [8e-16, 9.8e-16]}, "kT = 3 eV": {"value": 5.6e-15, "with_the_methods'_highest_and_lowest_ionisation_energies": [5.6e-15, 6.4e-15]}, "kT = 5 eV": {"value": 3.2e-14, "with_the_methods'_highest_and_lowest_ionisation_energies": [3.2e-14, 3.4e-14]}, "kT = 10 eV": {"value": 1.5e-13, "with_the_methods'_highest_and_lowest_ionisation_energies": [1.5e-13, 1.5e-13]}}, "on_G₀W₀'s_levels": {"G₀W₀_levels_[binding_eV,kinetic_eV,electrons,make-up]": [[9.0, 32.6, 4, "66% C 2p"], [9.4, 31.2, 2, "59% C 2p"], [10.0, 28.1, 2, "97% C 2p"], [10.3, 26.4, 2, "91% C 2p"], [10.6, 25.9, 2, "86% C 2p"], [13.6, 32.0, 6, "59% C 2p, 34% H 1s"], [15.5, 27.8, 6, "65% C 2p, 27% H 1s"], [18.6, 33.6, 6, "33% C 2p, 32% H 1s"], [23.8, 41.4, 6, "62% C 2s"], [31.7, 35.4, 6, "95% Y 4p"], [53.3, 24.4, 2, "95% Y 4s", "DFT's"], [279.4, 435.5, 12, "99% C 1s", "DFT's"]], "BEB_cross_section_Å²": {"10 eV": 0.432, "12 eV": 2.15, "15 eV": 4.89, "20 eV": 9.53, "30 eV": 15.8, "50 eV": 20.5, "70 eV": 21.3, "100 eV": 20.3, "200 eV": 15.8, "500 eV": 9.1, "1000 eV": 5.48}, "its_peak": {"eV": 68, "Å²": 21.3}, "BEB_rate_coefficient_for_Maxwellian_electrons_m³_per_s": {"kT = 2 eV": 9.8e-16, "kT = 3 eV": 6.7e-15, "kT = 5 eV": 3.7e-14, "kT = 10 eV": 1.7e-13}, "agreement": "Its first level, at 8.98 eV, is 1% above ωB97M-V's vertical ionisation energy without its spin–orbit shift. Its peak is 11% above that on Hartree–Fock's levels, and its rate at kT = 3 eV is 19% above theirs."}, "in_ωB97M-V": {"dipole_moment_D": 0.12, "mean_polarisability_Å³": 16.6}, "atoms_in_ωB97X-D3(BJ)_Å": "Y 0.000 0.000 0.000; C -1.422 -0.502 -2.159; C -0.184 0.001 -2.303; H -1.933 -0.578 -1.161; H -2.099 -0.862 -2.946; H 0.194 0.054 -3.331; C 0.126 -2.065 1.634; C 1.272 -1.548 1.154; H -0.001 -2.982 2.226; H -0.869 -1.563 1.496; H 2.184 -2.113 1.385; C -0.576 2.499 0.634; C -1.299 1.501 1.173; H 0.142 2.335 -0.213; H -0.607 3.566 0.894; H -1.999 1.788 1.967", "run_times": ["ωB97X-D3(BJ) relaxations of a neutral species, with its vibrations, and its single points in four functionals and with spin–orbit coupling, and its ions at that structure, its Hartree–Fock orbitals and its dipole in small fields, in PySCF (16 atoms): 685 s on 8 vCPUs (Intel Xeon).", "ωB97X-D3(BJ) single points of a neutral and its cation, with the neutral's Hartree–Fock orbitals and G0W0 levels, in PySCF (16 atoms): 367 s on 8 vCPUs (AMD EPYC)."]}